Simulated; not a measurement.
{"formula": "C6H7ClINO4", "space_group": "P-1", "property": "orbital make-up of the electronic states", "method": {"name": "r²SCAN+rVV10, with Löwdin's projections of the states", "program": "our DFT code", "known_error": "In our tests on 61 crystals, our DFT code and VASP agreed within 0.05 eV on a centre and 1 point on a share nine times in ten, but another choice of orbitals often changes a share by 10 to 60% of itself, and typically moves a centre by 0.1 eV, or by 0.3 for an early metal's d and 0.7 for a metal's p."}, "notes": ["Our DFT code projects the states on free atoms' orbitals, made orthogonal by Löwdin's method, and our own script averages over energy, so counts and shares are approximate.", "A shell's centre is the mean energy of the middle 80% of its filled states, over all its element's atoms, and its marks are the means around their 10% and 90% points. Its count includes its share of the bonds, so a formally empty shell has one too.", "Energies are from the valence-band top, and states are counted down to −12 eV. A shell may have gaps between its marks, so its centre is a mean and needn't be a level. Weight in a distant band can pull a mark far out, and the centre too.", "The shares of the highest filled and the lowest empty state are means over any states that are degenerate with them. Those within 0.3 eV can differ, since a flatter band nearby can outweigh that state.", "The rest of the states lies in shells that aren't named, such as most elements' outer s, or in no orbital, as between the atoms.", "These states are calculated without spin–orbit coupling, which would split I 5p.", "The remaining notes are on the crystal's structure and ground state.", "In a crystal of molecules, the gap in r²SCAN+rVV10 was typically 35 to 45% narrower than by G₀W₀ in our tests.", "With spin–orbit coupling a gap in r²SCAN+rVV10 is usually too narrow, so it needn't be nearer the real one than the gap without."], "caution": "Some of these results are doubtful; see the notes after them.", "values": {"filled_shells": {"C 2p": {"electrons_per_atom": 2.8, "centre_eV": -4.75, "lower_mark_eV": -9.5, "upper_mark_eV": -1.1}, "H 1s": {"electrons_per_atom": 0.6, "centre_eV": -6.86, "lower_mark_eV": -10.1, "upper_mark_eV": -3.3}, "O 2p": {"electrons_per_atom": 4.7, "centre_eV": -4.17, "lower_mark_eV": -8.9, "upper_mark_eV": -1.8}, "N 2p": {"electrons_per_atom": 3.8, "centre_eV": -8.53, "lower_mark_eV": -10.1, "upper_mark_eV": -5.6}, "I 5p": {"electrons_per_atom": 4.9, "centre_eV": -1.3, "lower_mark_eV": -4.0, "upper_mark_eV": -0.1}, "Cl 3p": {"electrons_per_atom": 1.4, "centre_eV": -8.68, "lower_mark_eV": -9.3, "upper_mark_eV": -6.9}}, "shares_within_0.3_eV_of_the_valence_band_top_percent": {"I 5p": 67, "C 2p": 31, "H 1s": 1, "the rest": 1}, "shares_within_0.3_eV_of_the_conduction_band_bottom_percent": {"C 2p": 72, "I 5p": 10, "H 1s": 4, "O 2p": 1, "the rest": 13}, "shares_of_the_highest_filled_state_percent": {"I 5p": 91, "C 2p": 8, "the rest": 1}, "shares_of_the_lowest_empty_state_percent": {"C 2p": 76, "I 5p": 8, "H 1s": 4, "O 2p": 1, "the rest": 12}}, "structure": {"cell": {"a": 4.871, "b": 7.182, "c": 13.377, "alpha": 87.95, "beta": 87.64, "gamma": 74.18}, "sites": [["C", "2i", 0.0201, 0.2565, 0.2025], ["C", "2i", 0.0385, 0.873, 0.7265], ["C", "2i", 0.0563, 0.1295, 0.3698], ["C", "2i", 0.1701, 0.3877, 0.2241], ["C", "2i", 0.206, 0.2606, 0.3927], ["C", "2i", 0.2651, 0.3896, 0.3205], ["H", "2i", 0.0107, 0.0283, 0.4254], ["H", "2i", 0.0893, 0.2401, 0.0486], ["H", "2i", 0.1553, 0.9751, 0.745], ["H", "2i", 0.1666, 0.8577, 0.9079], ["H", "2i", 0.223, 0.6168, 0.9184], ["H", "2i", 0.2073, 0.4908, 0.1676], ["H", "2i", 0.3805, 0.4924, 0.3384], ["O", "2i", 0.2016, 0.8259, 0.0951], ["O", "2i", 0.3289, 0.3381, 0.9585], ["O", "2i", 0.4294, 0.0214, 0.8937], ["O", "2i", 0.4395, 0.289, 0.7859], ["N", "2i", 0.0774, 0.7456, 0.8994], ["I", "2i", 0.3306, 0.2677, 0.5403], ["Cl", "2i", 0.5002, 0.204, 0.884]], "relaxed_in": "r²SCAN+rVV10", "starting_structure": "a measured one from the Crystallography Open Database"}, "ground_state": {"method": "r²SCAN+rVV10", "program": "our DFT code", "energy_above_hull_meV_per_atom": 599, "magnetic_order": "none"}, "notes_on_the_results": {"notes": ["What a shell has below the lowest energy that is counted, as in the 2s bands of N, O and F, is left out, so its count can be short. That limit may run through a band here, so the marks and centres of H 1s and N 2p may depend on it.", "The remaining notes are on the crystal's structure and ground state.", "Its volume ends 6% smaller than in the measured structure from which it began. The calculation leaves out thermal and zero-point expansion."]}, "run_times": {"this_property": ["Our DFT code, r²SCAN+rVV10 single point with density of states (40 atoms, 72 k-points, 480-point k-mesh for the density of states): 95 s on 16 vCPUs (AMD EPYC)."]}}